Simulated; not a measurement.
{"step": "Al(C2H5)2Cl* → Al(C2H5)Cl* + C2H5*", "face": "IrAl(110)", "about": "Part of a network of reactions for the thermal atomic layer deposition of IrAl on itself. The slab was cut from the crystal at rev-vdW-DF2's lattice (a = 3.006 Å), and is 6.5 Å thick, with its lowest 50% of atoms held and Al and Ir outermost. In rev-vdW-DF2 it had the lowest surface energy, by only 1 to 3%, of 8 endings of 5 low-index faces that aren't polar, each in its smallest cell, at chemical potentials midway between those of the film's equilibria with its two neighbouring solids. In rev-vdW-DF2's tests of this slab with Cl, CO and an adatom, a finer k-mesh than the energies' moved an energy of adsorption by up to 0.04 eV (2.2%), a wider cell (where the site was the same) by 0.02 eV (1.0%), and more held layers by 0.08 eV (4.1%), where the percentages are of those energies' mean size.", "method": "Plane-wave PAW DFT in our DFT code. rev-vdW-DF2 made the structures and vibrations, from starts that learned potentials proposed, and r²SCAN+rVV10, optB88-vdW and RPBE are single points on those structures. optB88-vdW is close kin to rev-vdW-DF2, so their agreement shows little, and RPBE has no dispersion, so it binds large fragments too weakly. A star marks what is adsorbed. Each fragment is alone in its cell on a clean face, where a film that grows is crowded and rough. Energies are electronic, with no zero-point energy unless they say so. The slab is Al32Ir32, with its lowest 32 atoms held, in a cell of 1.02 nm² by 25 Å, with a dipole correction. Its k-mesh is 2×2 shifted for structures and 3×3 for energies, which are extrapolated from a Gaussian smearing of 0.2 eV. Each energy had a search for lower electronic states. rev-vdW-DF2's also tested for a magnet, and the other methods have spin only where it found one. Wavenumbers are with the slab held still, so by the reduced mass the stretch of a bond to one of its atoms is too low, by up to about half where that atom is much the lighter. Reactants and products are each at their lowest found, and apart, from runs that aren't among those timed here. Free molecules and solids were relaxed in rev-vdW-DF2 too, in cells and meshes of their own, and each method has one cutoff for them and the slab. Atoms count as bonded within 1.22 times the sum of their covalent radii plus 0.1 Å, and hollows of different stacking aren't told apart.", "search": "The learned potential PET-MAD began 18 scans and 40 guesses with the bonds half made, and refined the lowest, which it also tried at 24 other places. Another learned potential climbed from 32 copies of the lowest tops. DFT tried 4 of the lowest paths, and a lower one may exist. Moves between sites and conformers are taken to be faster than the step. One calculator jumped between all these structures, which is the likely cause of any warning on its trajectory's energy.", "known_errors": ["Against 15 barriers of small molecules on Ru, Rh, Ir and NiAl, derived from measurements (three are those of functionals that match molecular beams, one of them RPBE), the mean absolute error was 0.41 eV (46% of the mean size) in rev-vdW-DF2, 0.50 (55%) in r²SCAN+rVV10, 0.35 (39%) in optB88-vdW and 0.16 (18%) in RPBE. On average rev-vdW-DF2 put the 7 from the gas 0.56 eV (77%) too low, the 5 splittings on the surface 0.29 eV (31%) too low and the 3 recombinations 0.28 eV (22%) too high. In rev-vdW-DF2, 29 differences between them of over 0.2 eV (0.87 on average) were 58% off, and 86% had the right sign. So rev-vdW-DF2 missed our pass mark (0.2 eV and 25%, with differences under 50% off and 85% right in sign). RPBE met it. Trends between faces are barely tested. No measured case had a halogen, a precursor or a large ligand, or was on Mo or a silicide.", "In all 26 whole reactions that were checked against tabulated enthalpies (of metal halides, carbonyls and RuO₄), all four methods put the way from the gaseous precursor to the film too far uphill, by a mean 1.6 to 1.9 eV a molecule (47% to 57% of the mean size). Their spread doesn't show this error, and how it's shared among the steps is unknown.", "A random 162 steps were searched again on PET-MAD alone, about three times as hard and from another seed. In rev-vdW-DF2 its top was over 0.1 eV lower (about 14% of a typical barrier) in 24, and that much higher in 11. Only 10 of the lower ones were converged saddles that lead to the products, and those were at most 0.5 eV lower.", "As a test of the program alone, VASP made r²SCAN+rVV10 single points on the same structures for 1099 steps of smaller fragments without spin. Its barriers differed from our DFT code's by a mean 0.004 eV (0.6% of their mean size), and by at most 0.03."], "outcome": "The top is a saddle that was converged on DFT's forces, with a negative curvature along its mode. DFT relaxations from its two sides gave the structures before and after it. Those could stop at 0.05 eV/Å, so either may be a shelf and no true minimum.", "top_above_the_reactants_eV": {"rev-vdW-DF2": 0.06, "r²SCAN+rVV10": 0.09, "optB88-vdW": 0.04, "RPBE": 0.07, "range": "0.05 eV, of values near zero (0.05 eV without RPBE)"}, "top_above_the_free_molecule_eV": {"rev-vdW-DF2": -2.06, "r²SCAN+rVV10": -2.33, "optB88-vdW": -2.03, "RPBE": -0.7, "range": "1.63 eV, 92% of their mean size (0.30 eV without RPBE)", "signs": "agree"}, "reaction_energy_eV": {"rev-vdW-DF2": -0.29, "r²SCAN+rVV10": -0.25, "optB88-vdW": -0.3, "RPBE": -0.42, "range": "0.17 eV, 54% of their mean size (0.05 eV without RPBE)", "signs": "agree"}, "rates": {"about": "By transition-state theory, at kT/h over the highest in free energy of the top and the two sides, with no tunnelling, diffusion or count of equivalent paths. Where two fragments meet, a constant is per site, and is to be multiplied by both coverages. The adsorbate's atoms vibrate harmonically on a rigid slab, with imaginary modes and those under 50 cm⁻¹ raised to that, which understates the entropy of what is loosely bound.", "°C": [200, 300, 400], "forward": {"rev-vdW-DF2_zero_point_change_to_the_top_eV": -0.01, "rev-vdW-DF2_prefactor_over_the_top_at_300_°C_per_s": "2.6e+12", "log10_rate_constant_per_s": {"rev-vdW-DF2": [11.9, 12.0, 12.1], "r²SCAN+rVV10": [11.6, 11.8, 11.9], "optB88-vdW": [12.1, 12.2, 12.2], "RPBE": [11.8, 11.9, 12.0], "range": [0.5, 0.4, 0.3], "range_without_RPBE": [0.5, 0.4, 0.3]}}, "backward": {"rev-vdW-DF2_zero_point_change_to_the_top_eV": 0.0, "rev-vdW-DF2_prefactor_over_the_top_at_300_°C_per_s": "3.2e+11", "log10_rate_constant_per_s": {"rev-vdW-DF2": [7.8, 8.4, 8.9], "r²SCAN+rVV10": [7.9, 8.5, 8.9], "optB88-vdW": [7.8, 8.4, 8.9], "RPBE": [6.3, 7.2, 7.8], "range": [1.6, 1.3, 1.1], "range_without_RPBE": [0.1, 0.1, 0.0]}}, "from_the_gas": {"about": "Of an ideal gas that is trapped at every collision, and then either leaves or takes this step, on 15 sites a nm².", "collisions_per_site_and_s_at_10_Pa": [7400.0, 6700.0, 6200.0], "log10_chance_per_collision": {"rev-vdW-DF2": [0.0, 0.0, 0.0], "r²SCAN+rVV10": [0.0, 0.0, 0.0], "optB88-vdW": [0.0, 0.0, 0.0], "RPBE": [-0.1, -0.7, -1.4], "range": [0.1, 0.7, 1.4], "range_without_RPBE": [0.0, 0.0, 0.0]}}}, "in_rev-vdW-DF2": {"apart": {"Al(C2H5)2Cl*": "Al to 2 Al and 2 Ir; C to 1 Ir; Cl to 1 Al", "Al(C2H5)Cl*": "Al to 2 Al and 2 Ir; Cl to 1 Al", "C2H5*": "C to 1 Ir"}, "along_the_path": {"before": {"eV_against_the_top_on_the_structures_mesh": -0.03, "parting_Al1–C2_Å": 2.53, "bonded": "Al to 2 Al and 2 Ir; C to 1 Ir; Cl to 1 Al"}, "top": {"eV_against_the_top_on_the_structures_mesh": 0.0, "parting_Al1–C2_Å": 2.82, "bonded": "Al to 1 Al and 1 Ir; C to 1 Ir; Cl to 1 Al"}, "after": {"eV_against_the_top_on_the_structures_mesh": -0.07, "parting_Al1–C2_Å": 3.6, "bonded": "Al to 1 Ir; C to 1 Ir"}}, "at_the_top": {"bonds_to_the_slab_Å": {"Al1–Ir(s)": [2.4], "Al1–Al(s)": [2.93], "C2–Ir(s)": [2.21], "Cl16–Al(s)": [2.62]}, "own_bonds_Å": {"C2–C5": 1.53, "Al1–C9": 1.97, "C9–C12": 1.53, "Al1–Cl16": 2.26}, "bader_charge_e": 0.33, "bader_charges_e": {"Al1": 2.11, "C2": -0.18, "C5": 0.02, "C9": -0.65, "C12": 0.03, "Cl16": -0.84}, "work_function_eV": {"clean": 5.22, "with_it": 4.82}, "d_band_centre_of_the_bonded_atoms_when_clean_eV": -1.69, "largest_move_of_a_slab_atom_Å": 0.25, "wavenumbers_cm-1": "28i 52 68 83 97 106 126 127 153 167 223 237 246 280 290 375 415 577 605 632 897 905 934 950 987 993 1160 1163 1191 1209 1360 1363 1388 1408 1429 1431 1435 1450 2880 2886 2909 2910 2928 2937 2955 2972 2976 2978", "structure_Å": "Al1 0.00 0.00 2.10; C2 -1.28 -2.51 2.15; H3 -1.44 -1.60 2.76; H4 -2.25 -3.03 2.27; C5 -0.20 -3.37 2.81; H6 -0.21 -4.41 2.43; H7 0.82 -2.99 2.67; H8 -0.38 -3.45 3.90; C9 1.03 -0.29 3.75; H10 0.52 -1.05 4.37; H11 0.91 0.67 4.30; C12 2.52 -0.62 3.60; H13 3.05 0.16 3.02; H14 2.69 -1.57 3.07; H15 3.03 -0.69 4.57; Cl16 -2.00 0.90 2.66; Al(s) -2.06 0.50 0.08; Ir(s) 0.60 0.48 -0.17; Ir(s) -1.16 -2.04 0.00"}}, "notes": ["No barrier was sought between the gas and its adsorbed state."], "run_times": ["a search for a fragment's poses with the learned potential PET-MAD (80 atoms): 597 s on 16 vCPUs (AMD EPYC).", "a search for a step's saddles with the learned potential PET-MAD (80 atoms): 795 s on 16 vCPUs (Intel Xeon).", "rev-vdW-DF2 search for a saddle and its ends in our DFT code, with the learned potential PET-MAD choosing the steps, 2 runs (80 atoms): 244 to 385 s each on 16 vCPUs (AMD EPYC).", "rev-vdW-DF2 relaxation of a slab in our DFT code (64 atoms): 18 s on 16 vCPUs (AMD EPYC).", "rev-vdW-DF2 single point on a slab in our DFT code, with a search for lower electronic states, 3 runs (64 to 80 atoms): 13 to 206 s each on 16 vCPUs (AMD EPYC).", "r²SCAN+rVV10 single point on a slab in our DFT code, with a search for lower electronic states, 2 runs (64 to 80 atoms): 79 to 118 s each on 16 vCPUs (AMD EPYC).", "optB88-vdW single point on a slab in our DFT code, with a search for lower electronic states, 2 runs (64 to 80 atoms): 30 to 139 s each on 16 vCPUs (AMD EPYC, Intel Xeon).", "RPBE single point on a slab in our DFT code, with a search for lower electronic states, 2 runs (64 to 80 atoms): 19 to 33 s each on 16 vCPUs (AMD EPYC).", "searches for saddles and their ends with a learned potential, and not DFT (80 atoms): 27 s on one shared H100.", "rev-vdW-DF2 force constants of an adsorbate by finite differences in our DFT code, 3 runs (80 atoms): 300 to 592 s each on 16 vCPUs (AMD EPYC, Intel Xeon)."]}